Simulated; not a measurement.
{"formula": "Ra2LuPuO6", "space_group": "Fm-3m", "property": "magnetic ordering temperature, exchange couplings and magnons", "method": {"name": "r²SCAN+U (U = 1 eV on Pu) fit to collinear orders' energies, with a classical Monte Carlo", "program": "The DFT code and UppASD 6.0.2", "known_error": "Our tests had too few crystals with such spins to give its error."}, "notes": ["The couplings are from the energies of collinear orders, with the relaxed crystal held. 10 runs were made, in cells of up to 40 atoms. The k-meshes have 16 to 36 points.", "The Curie–Weiss temperature is much rougher than an ordering temperature, and can have the wrong sign where couplings compete.", "With the same couplings, quantum spins S would have mean-field and Curie–Weiss temperatures (S + 1)/S times as large as these classical ones.", "With a U the couplings and magnons may still be too strong. Classical spins order too low, which can hide that in the temperature.", "The remaining notes are on the crystal's structure and ground state.", "Nearly all the compounds of Ra from which the hull is built are copies of like elements' compounds, so a missing competing phase is likelier than usual.", "r²SCAN+U can choose the wrong magnetic order, or give one to a crystal that really has none."], "caution": "Some of these results are doubtful; see the notes after them.", "structure": {"cell": {"a": 8.704}, "sites": [["Ra", "8c", 0.25, 0.25, 0.25], ["Lu", "4a", 0, 0, 0], ["Pu", "4b", 0.5, 0.5, 0.5], ["O", "24e", 0.2537, 0, 0]], "relaxed_in": "r²SCAN+U (U = 1 eV on Pu)", "starting_structure": "a guess, made by putting other elements into another crystal's structure, with its cell estimated from like compounds, by learned potentials and a fit to DFT's volumes"}, "values": {"neel_temperature_K": null}, "ground_state": {"method": "r²SCAN+U", "program": "dft", "energy_above_hull_meV_per_atom": 0, "magnetic_order": "antiferromagnetic"}, "notes_on_the_results": {"notes": ["Because of the f moments of Pu, none of the figures below is given as a value.", "They are fitted to E = −Σ J e·e over pairs of unit vectors, so a positive J favours parallel spins. There are 2 couplings, out to 8.7 Å, which take in those of longer bonds. The fit misses the energies by 0.02 meV per spin, where those energies span 2.8 meV per spin. The spins are Pu 3.0 μB, by the orders' net moments. Spin–orbit coupling is left out, and the functional describes the f moments of Pu badly, so what follows may be far from the truth.", "The chief couplings in meV, each with the first atom's number of such neighbours and how their spins lie: Pu–Pu −0.02 (12 at 6.15 Å, half opposed), −0.44 (6 at 8.70 Å, opposed).", "All of one atom's couplings add up to: Pu +2.63 meV. In such a sum each counts as positive where it favours this order. In the model, parallel spins lie 2.8 meV per spin above this order, with the structure held.", "In the model this order is stable against every small turn, so no spiral, canting or other order lies lower.", "In a classical Monte Carlo (UppASD) it orders at 7.5 K, against 10 K in mean field. The order's stiffness depends on distant couplings, which stand in for all longer ones, so the Monte Carlo's figure is rough. The Curie–Weiss temperature is −11 K for these classical spins.", "Magnons, by UppASD's linear spin-wave theory without anisotropy: their band is 1.8 meV wide, and long waves travel at 1.4 km/s. But the long waves depend too much on distant couplings for that to be given as a value.", "The remaining notes are on the crystal's structure and ground state.", "The ground state's moments on plutonium are the spins alone, without the orbital moments that spin–orbit coupling brings. The real moments on plutonium, and their order, may be quite different, or they may vanish."]}, "run_times": {"this_property": ["r²SCAN+U single point, 6 runs (spin-polarised): from 42 s (20 atoms, 36 k-points) to 3.6 min (40 atoms, 16 k-points) on 4 vCPUs (Intel Xeon), summing to 10 min.", "r²SCAN+U single point, 4 runs (40 atoms, spin-polarised): from 46 s (18 k-points) to 67 s (16 k-points) on 16 vCPUs (Intel Xeon), summing to 3.8 min.", "UppASD, classical Heisenberg Monte Carlo temperature scan with the model's ground state and spin waves (2 spins and 18 couplings per cell, supercells of some thousands of spins): 21 s on 16 vCPUs (AMD EPYC).", "Together these used 1.8 vCPU-hours."]}}